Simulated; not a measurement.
{"formula": "AgPdF6", "space_group": "P-1", "property": "effective masses", "method": {"name": "r²SCAN without spin–orbit coupling or phonons, as the bare bands' conductivity masses, averaged over each edge's carriers at 300 K", "program": "The DFT code and BoltzTraP2 26.3.1", "known_error": "We have no test on magnets or on bands as narrow as its electrons' and holes', whose masses depend strongly on the functional, and whose real carriers often hop as small polarons."}, "notes": ["A carrier's mass is the harmonic mean over directions.", "The distance to the next band is the least at one k-point, among the states within 0.1 eV of the edge.", "A density-of-states mass is that of one band with both spins which would hold as many carriers.", "The moments are held in their order, which a real crystal may have lost at 300 K. Another order, even of nearly the same energy, can halve or double a heavy mass.", "Coordinates of k are in the reciprocal axes of the conventional cell.", "The remaining notes are on the crystal's structure and ground state.", "r²SCAN can choose the wrong magnetic order, or give one to a crystal that really has none."], "caution": "Some of these results are doubtful; see the notes after them.", "structure": {"cell": {"a": 4.973, "b": 5.037, "c": 10.033, "alpha": 77.1, "beta": 77.61, "gamma": 60.98}, "sites": [["Ag", "1a", 0, 0, 0], ["Ag", "1h", 0.5, 0.5, 0.5], ["Pd", "2i", 0.2019, 0.2856, 0.2497], ["F", "2i", 0.0768, 0.6717, 0.8687], ["F", "2i", 0.138, 0.437, 0.6328], ["F", "2i", 0.1579, 0.951, 0.3626], ["F", "2i", 0.2607, 0.6265, 0.1361], ["F", "2i", 0.4654, 0.9791, 0.8658], ["F", "2i", 0.4898, 0.2318, 0.3672]], "relaxed_in": "r²SCAN", "starting_structure": "a calculated one from the Alexandria database"}, "values": {"electron_mass_mₑ": 12, "electron_masses_by_direction_mₑ": {"at 28° from the normal to the ac plane": 8.3, "at 11° from [111]": 12, "at 28° from [11−1]": 18}, "electron_density_of_states_mass_mₑ": 6.7, "effective_density_of_conduction_states_at_300_K_per_cm3": 4.3e+20, "conduction_bottom_at": "zone-boundary point k = (0.5, 0, 0)", "distance_to_the_next_conduction_band_of_its_spin_eV": 0.03, "distance_to_the_conduction_bottom_of_the_other_spin_eV": 1.27, "hole_mass_mₑ": 9.4, "hole_masses_by_direction_mₑ": {"at 22° from the normal to the ac plane": 7.1, "at 23° from the normal to the bc plane": 8.9, "at 9° from [111]": 15}, "hole_density_of_states_mass_mₑ": 6.0, "effective_density_of_valence_states_at_300_K_per_cm3": 3.7e+20, "valence_top_at": "near k = (0.17, 0.14, 0.48)", "distance_to_the_next_valence_band_of_its_spin_eV": 0.02, "distance_to_the_valence_top_of_the_other_spin_eV": 0.16}, "ground_state": {"method": "r²SCAN", "program": "dft", "energy_above_hull_meV_per_atom": 0, "magnetic_order": "ferromagnetic", "kind_of_order_is_decided_in_this_method": null}, "notes_on_the_results": {"notes": ["The gap of these bands, 0.61 eV, is well under HSE06's, 2.33, so their edges may be other states than the real ones, or have other shapes.", "The remaining notes are on the crystal's structure and ground state.", "The starting structure has space group R-3 with 8 atoms in the primitive cell.", "Without a U, the gap in r²SCAN of a compound with moments on an open d shell can be several times too narrow.", "The search for the ground state also went on from the structure and moments of another calculation of this crystal, which had ended lower than its usual starts, and whose times aren't counted here. That calculation began from the measured structure.", "An antiferromagnet with a longer period may be lower."]}, "run_times": {"this_property": ["r²SCAN single point with band energies, 3 runs (16 atoms, 192 k-points, spin-polarised): from 81 s (bands at 127 k-points) to 3.5 min (bands at 41 k-points) on 4 vCPUs (Intel Xeon), summing to 6.5 min.", "r²SCAN single point with band energies, 3 runs (16 atoms, 192 k-points, spin-polarised): from 50 s (bands at 320 k-points) to 1.7 min (bands at 302 k-points) on 16 vCPUs (Intel Xeon), summing to 3.5 min.", "BoltzTraP2, band interpolation and Boltzmann transport (16 atoms, 9 bands, 430 irreducible k-points): 16 s on 4 vCPUs (AMD EPYC).", "Together these used 82 vCPU-minutes."]}}